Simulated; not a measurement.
{"formula": "SrHfO3", "space_group": "P4/mbm", "property": "orbital make-up of the electronic states", "method": {"name": "r²SCAN, with Löwdin's projections of the states", "program": "our DFT code", "known_error": "In our tests on 61 crystals, our DFT code and VASP agreed within 0.05 eV on a centre and 1 point on a share nine times in ten, but another choice of orbitals often changes a share by 10 to 60% of itself, and typically moves a centre by 0.1 eV, or by 0.3 for an early metal's d and 0.7 for a metal's p."}, "notes": ["Our DFT code projects the states on free atoms' orbitals, made orthogonal by Löwdin's method, and our own script averages over energy, so counts and shares are approximate.", "A shell's centre is the mean energy of the middle 80% of its filled states, over all its element's atoms, and its marks are the means around their 10% and 90% points. Its count includes its share of the bonds, so a formally empty shell has one too.", "What a shell has below the lowest energy that is counted, as in the 2s bands of N, O and F, is left out, so its count can be short.", "Energies are from the valence-band top, and states are counted down to −12 eV. A shell may have gaps between its marks, so its centre is a mean and needn't be a level. Weight in a distant band can pull a mark far out, and the centre too.", "The shares of the highest filled and the lowest empty state are means over any states that are degenerate with them. Those within 0.3 eV can differ, since a flatter band nearby can outweigh that state.", "The rest of the states lies in shells that aren't named, such as most elements' outer s, or in no orbital, as between the atoms. Most metals' empty p shells aren't projected on, so their neighbours' counts and shares take in part of that weight.", "The empty d shell of Sr is projected on for the shares, and not for the counts.", "The d shell of Sr is wide enough to take in part of the neighbours' states, so its weight in the filled states can be too high.", "These states are calculated without spin–orbit coupling, which would split Hf 5d.", "The remaining notes are on the crystal's structure and ground state.", "The gap in r²SCAN is typically 20 to 30% too narrow, by our tests."], "caution": "The crystal's structure or ground state is in some doubt; see the notes after the results.", "structure": {"cell": {"a": 5.748, "c": 4.152}, "sites": [["Sr", "2c", 0, 0.5, 0.5], ["Hf", "2a", 0, 0, 0], ["O", "2b", 0, 0, 0.5], ["O", "4g", 0.1983, 0.6983, 0]], "relaxed_in": "r²SCAN", "starting_structure": "a calculated one from the Materials Project"}, "values": {"filled_shells": {"Hf 5d": {"electrons_per_atom": 1.8, "centre_eV": -2.85, "lower_mark_eV": -3.8, "upper_mark_eV": -1.5}, "O 2p": {"electrons_per_atom": 5.1, "centre_eV": -1.79, "lower_mark_eV": -3.5, "upper_mark_eV": -0.4}}, "shares_within_0.3_eV_of_the_valence_band_top_percent": {"O 2p": 96, "Sr 4d": 1, "the rest": 2}, "shares_within_0.3_eV_of_the_conduction_band_bottom_percent": {"Hf 5d": 80, "Sr 4d": 17, "O 2p": 2, "the rest": 1}, "shares_of_the_highest_filled_state_percent": {"O 2p": 99, "the rest": 1}, "shares_of_the_lowest_empty_state_percent": {"Hf 5d": 81, "Sr 4d": 18}}, "ground_state": {"method": "r²SCAN", "program": "our DFT code", "energy_above_hull_meV_per_atom": 13, "magnetic_order": "none"}, "notes_on_the_results": {"notes": ["The remaining notes are on the crystal's structure and ground state.", "The crystal lies 13 meV per atom above another structure of this formula, one from the Materials Project in space group Pnma."]}, "run_times": {"this_property": ["Our DFT code, r²SCAN single point with density of states, 2 runs (10 atoms, 150 k-points, 1,400-point k-mesh for the density of states): 10 to 14 s each on 16 vCPUs (AMD EPYC).", "Of these, the runs added for the analysis of the shells (methods run: r²SCAN) used 2.7 vCPU-minutes.", "Of these, the runs added for the analysis of the band edges (methods run: r²SCAN) used 3.7 vCPU-minutes.", "A calculation may also rest on runs that weren't added for it."]}}